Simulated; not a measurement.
{"film": "NiAl", "face": "NiAl(110)", "precursor": "Ni(Me-amd)2", "co_reactants": ["AlI3", "H2"], "abbreviations": {"HMe-amd": "N,N'-dimethylacetamidine, C4H10N2", "Me-amd": "N,N'-dimethylacetamidinate, C4H9N2"}, "about": "A calculated cycle of thermal atomic layer deposition (ALD), in growth on one face of the film itself, so it says nothing of nucleation on another material. Its values are calculated, and use a measurement only where they say so. The precursor and the process may never have been tried, and volatility wasn't calculated. * marks an adsorbed species, (g) a gas and (s) a solid. Formulas show which atoms are joined, and no multiple bonds.", "caveat": "In rev-vdW-DF2's tests of this slab with Cl, CO and an adatom, a finer k-mesh than the energies' moved an energy of adsorption by up to 0.02 eV (1.2%), a wider cell (where the site was the same) by 0.01 eV (1.1%), and more held layers by 0.04 eV (2.9%), where the percentages are of those energies' mean size.", "series": ["Thermal ALD on NiAl(110) with AlI3 and then H2, in which the metal's precursor changes", "Thermal ALD on NiAl(110) from Ni(Me-amd)2, in which the co-reactant changes", "Thermal ALD from Ni(Me-amd)2 and AlI3 and then H2, in which the film or its face changes"], "conditions": "Ni(Me-amd)2 at 10 Pa for 2 s, then AlI3 at 100 Pa for 10 s, then H2 at 100 Pa for 10 s, each followed by 5 s in vacuum. Single AlI3 units are in equilibrium with larger molecules, which are taken to land as such units with no barrier.", "method": {"slab": "The slab was cut from the crystal at rev-vdW-DF2's lattice (a = 2.881 Å), and is 6.2 Å thick, with its lowest 50% of atoms held and Al and Ni outermost. In rev-vdW-DF2 it had the lowest surface energy of 8 endings of 5 low-index faces that aren't polar, each in its smallest cell, at chemical potentials midway between those of the film's equilibria with its two neighbouring solids.", "dft": "Plane-wave PAW DFT in our DFT code. Each adsorbed fragment and each step was calculated alone on a slab about 11 to 14 Å wide. Learned potentials proposed poses and paths, and rev-vdW-DF2 gave the structures and the adsorbates' harmonic vibrations. r²SCAN+rVV10, optB88-vdW and RPBE are single points on those. optB88-vdW is close kin to rev-vdW-DF2, so their agreement shows little. RPBE has no dispersion, and can leave a molecule unbound on those structures, which acts as a false barrier to its landing, so its kinetics means little for bulky precursors.", "network": "The steps were listed by rule: the loss of each ligand, the scissions of small fragments, chosen transfers of H and of ligands, and the ways to volatile products. A step outside that list may be faster. A metal complex or silane that any of our cycles doses is taken only in the pose in which it lands, even where a step makes it on the face. Some have a form that is lower by 0.2 to about 2 eV, so such a step can be far too slow. A larger ligand breaks down only by the one or two routes that a rough search with the learned potential PET-MAD found easiest, and takes H in one order. That choice matters: for one Ru precursor, adding other cycles' carbon fragments cut the growth 7 to 600 times, and the precursor's own deposition thousands of times. The co-reactant by itself runs on all this cycle's steps, which depend on the precursor's ligands, so its own deposit, and whether growth counts as self-limited, can differ greatly between cycles on one face.", "rates": "Harmonic transition-state theory, on the adsorbates' own modes less a saddle's lowest, with those under 50 cm⁻¹ raised to that, and ideal gases with their full entropy. There's no tunnelling, and equivalent paths count once. Diffusion and a molecule's landing in its adsorbed state are assumed to have no barrier. An atom joins or leaves a solid, with no barrier, as a bare adatom. On a flat face a lone one usually lies well above the solid, so the last ligand may leave more easily at a real step or island. A metal atom can also do so with one of the face's O, as at a kink, and in a further run with one halogen. Either can give etching, which may or may not be real. Where DFT's layers of a compound film's own elements, or of Al or Zn, gather into islands, atoms also pass straight between those and the solids, which can speed etching as well as growth, though a step's values are a lone adatom's. Other atoms first have to leave theirs.", "simulation": "Our own mean-field rate equations, with 15 sites a nm² and nothing fitted to measurements, ran from the clean face for up to 100 cycles. Residues can go on building up for thousands, so even a growth that isn't marked as still changing may later fall, or stop. By-products never return, one with a metal, Si or B but no C or H leaves no faster than its vapour pressure in that functional allows (where it isn't also a reactant, and the calculated solids and 100 Pa of O2 can make it up; RPBE's is often many powers of ten above the others', and can give false etching), and the face keeps its structure. In a cycle, residues stay on top and block the face, and a solid that their chemical potentials favour is only noted. The precursor was also run by itself, on the steps that all its cycles on this face share, and once more with its metal's carbides, nitrides, oxides and phosphides free to grow and one atomic layer of the film within reach. Any carbon of its own can also become graphite, with no barrier, in a third such run, and in no other. In those three its own O, and its N except on a nitride, are crowded as its other fragments are. No other solid has a surface of its own, so the model can miss the growth of an oxide that ends a real window. The cycles ended sooner only where they repeated exactly, or were very slow to integrate. Any others are marked as still changing if their deposit varied by over 5% plus 0.005 atoms a nm² in the last 30, unless they swing. A swing's mean can depend on the time steps. The metal and each calculated compound of the film's two elements can grow, with no barrier to nucleation or to mixing, though a bare metal atom reaches a compound only through its pure solid, and one atomic layer of the earlier film can react in each cycle, or in the whole of a reactant's run by itself. Many windows rest on that depth. Bare foreign adatoms that are under 1e-20 a site name no solid, unless the face also holds islands of them, or bare carbon chains.", "crowding": "A fragment's binding weakens as in DFT's layers of it, or of one with the same two or more atoms other than H, and steeply beyond the densest, which a small cell can make too sharp for a large ligand. Any other, and NH3, is raised by the layer's spreading pressure times its van der Waals footprint, and if it's volatile by at most its binding. Any attraction in DFT's layers is left out, unless single atoms gather into islands. A gas with a calculated vapour pressure counts as volatile above 1e-4 Pa, a sharp switch that can itself start or stop the growth. Only this cycle's own layers lend their curves, so another cycle on this face may crowd the same fragment differently. A molecule that may lie on top of the layer takes almost no room, so one that evaporates slowly can pile up past a layer. A metal complex's saddle is raised as its reactants are, and any other by the mean of its two sides. There are no hydrogen bonds between unlike species, so NH3 and H2O are hindered too much. In 5678 of our rev-vdW-DF2 calculations of a fragment or a saddle in a layer of another, made after this rule was chosen, the mean rise was 0.52 eV, and 0.80 eV by this rule, whose mean error was 0.50 eV (77% of the rises' mean size). 40% of those layers were of O, CO, Cl or F, and 75% on pure metals. A full layer can jam, since a step's products need their whole size in it, which can give a false lack of growth. Growth can be very sensitive to those sizes: making one residue 7% smaller cut one cycle's a hundredfold, and giving fragments that differ only in H their own sizes, in place of one, moved some onsets by over 200 K, in several functionals alike. The model also assumes that H crowds only H, that bare metal atoms crowd only each other, that a co-reactant's own O, N, halogen, Si, B, Al or Zn species crowd only each other (but for O beside a halide or oxide precursor), and that all the rest crowd each other. In DFT's layers those groups do crowd each other. The assumption stands in for a real layer's defects and for reactions on top of it, so the groups' amounts can add up to more than a real face holds. One further run has a single group. Where a layer was calculated in two cells, and its lone fragment binds more strongly in the wider one than in the narrower, that gain is left out, as is any smaller repulsion."}, "checks_against_measurements": ["This model missed our pass mark against published processes (70% of each outcome right, and temperatures within 50 K, better than guessing their median and 75% in order). So did an earlier version, whose cases guided its changes. It ran at its own doses, on flat faces, and is fitted to no case, but wasn't built blind to any. Growth counted, self-limited or not, at any temperature that the paper tried, unless one foreign solid stayed favoured. The figures are rev-vdW-DF2's. Its new cases are too few for a pass. Of 6 processes that grew the metal, it grew it in 3, but all of those are just old cases with one more dose. In 6 that grew an oxide or a nitride, it grew no metal, but nothing else either. For 7 precursors, its temperatures of decomposition were a mean 219 K from the published ones (42% of the absolute temperature; +162 K with its sign), or 120 K (23%; +40 K) if their carbon can become graphite, against 85 K for guessing their median. Many of the published ones are only upper bounds, and one is disputed. On the old cases, which are no test of the changes, it grew the metal in 19 of the 24 that did (RPBE in 4, and rev-vdW-DF2 in 2 if every adsorbate crowds every other), and wrongly in 3 of the 11 that didn't. It was off by 78 K (16%; +58 K) in 18 lowest reported temperatures of growth, against 47 K for guessing, and by 267 K (50%; +255 K) in 8 of decomposition, or 126 K (24%; +37 K) with graphite, against 86 K. Temperatures outside 50 to 650 °C count as those ends, and without graphite 9 of the 15 precursors didn't decompose below 650 °C. Most of the processes that grew the metal burn the ligands of Ru, Rh or Ir, and none confirms the model's growth from a chloride, or of a silicide or an aluminide.", "Against the tabulated enthalpies of 26 whole reactions of 12 precursors (halides, carbonyls and RuO₄), for each molecule of precursor, the mean absolute error was 1.57 eV (47% of the mean size) in rev-vdW-DF2, 1.59 (47%) in r²SCAN+rVV10, 1.94 (57%) in optB88-vdW and 1.76 (52%) in RPBE. Every one was too far uphill in every method, so the methods' spread doesn't show this error. VASP repeated three of them in all but RPBE, and was a further 0.05 to 0.36 eV uphill (2% to 13% of the error). In rev-vdW-DF2, 93 differences between them of over 0.3 eV (5.1 on average) were 15% off, and 95% had the right sign. So rev-vdW-DF2 missed our pass mark (0.5 eV and 15%). For 3 that burn two precursors' ligands, the mean absolute error was 5.53 eV (8.9% of the mean size) in rev-vdW-DF2, 4.46 (7.1%) in r²SCAN+rVV10, 5.67 (9.1%) in optB88-vdW and 4.88 (7.8%) in RPBE. So rev-vdW-DF2 missed our pass mark (the same).", "Against 15 barriers of small molecules on Ru, Rh, Ir and NiAl, derived from measurements (three are those of functionals that match molecular beams, one of them RPBE), the mean absolute error was 0.41 eV (46% of the mean size) in rev-vdW-DF2, 0.50 (55%) in r²SCAN+rVV10, 0.35 (39%) in optB88-vdW and 0.16 (18%) in RPBE. On average rev-vdW-DF2 put the 7 from the gas 0.56 eV (77%) too low, the 5 splittings on the surface 0.29 eV (31%) too low and the 3 recombinations 0.28 eV (22%) too high. In rev-vdW-DF2, 29 differences between them of over 0.2 eV (0.87 on average) were 58% off, and 86% had the right sign. So rev-vdW-DF2 missed our pass mark (0.2 eV and 25%, with differences under 50% off and 85% right in sign). RPBE met it. Trends between faces are barely tested. No measured case had a halogen, a precursor or a large ligand, or was on Mo or a silicide.", "Against 9 binding energies of H, O and small molecules on Ru, Rh and Ir, derived from measurements, the mean absolute error was 0.33 eV (29% of the mean size) in rev-vdW-DF2, 0.49 (43%) in r²SCAN+rVV10, 0.33 (29%) in optB88-vdW and 0.29 (25%) in RPBE. In rev-vdW-DF2, all of them were too strong. RPBE's error is mostly that of NH₃ and two alkanes, which it binds too weakly or not at all. In rev-vdW-DF2, 7 differences between them of over 0.2 eV (0.61 on average) were 25% off, and 100% had the right sign. So rev-vdW-DF2 missed our pass mark (0.2 eV and 25%, with differences under 50% off and 85% right in sign). Trends between faces are barely tested. No measured case had a halogen, a precursor or a large ligand, or was on Mo or a compound."], "this_network": {"fragments": 68, "steps": {"with a saddle": 100, "with no saddle on their lowest proposed path": 1, "with an estimated top": 2, "dropped, since a fragment of theirs falls apart by itself": 1}, "layers": 15}, "how_steps_are_given": "Each functional's list is the reaction energy and the barrier (electronic, in eV), and log10 of the rate constant per second at 200, 300 and 400 °C. All are for the bare face, and count from reactants that lie apart, so crowding changes them. A rate is the constant times each reactant's coverage, and a landing's is for one site at its dose's pressure. The bonds and the prefactor are rev-vdW-DF2's, and the prefactor goes with the electronic barrier at 300 °C. The lists of fastest steps rank only scissions, chosen transfers and desorption, and not additions or most other reverse steps, which may be faster.", "cycle": {"simulation": "rev-vdW-DF2's at 50 °C", "outcome": "unlimited growth, off the film's composition, with solid C favoured", "its last cycle's balance for each Ni atom, to two figures, without traces but with side reactions, which an endless supply of gas can make huge": "Ni(Me-amd)2(g) + 0.77 H2(g) → Ni(s) + 1.7 HMe-amd(g) + 0.21 CH3NC(CH3)NCH2(g) + 0.1 CH3CHNCH3(g) + 0.074 CH2NH(g)", "doubt": "For its gases to leave at 50 °C, the model's crowding has to weaken their binding: CH3NC(CH3)NCH2's by at least 1.0 eV. On a real face they may stay, or react in another way.", "route": "One closed route along that cycle's net flows, for one unit of Ni. Others run beside it, so its net reaction needn't be the balance. On balance this route takes up no AlI3.", "net": {"reaction": "Ni(Me-amd)2(g) + H2(g) → Ni(s) + 2 HMe-amd(g)", "electronic energy, and free energy at 200, 300 and 400 °C with each gas at 1 bar, in eV": {"rev-vdW-DF2": [-1.35, -1.27, -1.3, -1.32], "r²SCAN+rVV10": [-1.4, -1.32, -1.35, -1.37], "optB88-vdW": [-1.23, -1.15, -1.18, -1.2], "RPBE": [-1.45, -1.37, -1.4, -1.42]}, "agreement": "The functionals agree on the sign at 300 °C, where they differ by up to 0.22 eV, or 17% of its mean size.", "by_other_methods": {"about": "Enthalpy at 298 K, partly from measurement. The gases and the solid's free atoms are in each method, in Gaussians, with rev-vdW-DF2's vibrations. The atoms condense by their elements' measured enthalpies of sublimation (CRC Handbook, 2000), and a compound forms from its elements in rev-vdW-DF2. It has no spin–orbit coupling, whose lowering of a heavy atom would put deposition further downhill. No rate or simulation uses it. Against the tabulated enthalpies of 12 reductions of gaseous halides and oxides by H₂, the mean absolute error was 0.46 eV (20% of the mean size) in ωB97M-V, 0.55 (23%) in ωB97M(2) and 0.35 (15%) in CCSD(T). So ωB97M-V missed our pass mark (0.5 eV and 15%). On the 26 reactions by which the slabs' methods were checked, the mean absolute error was 0.72 eV (21% of the mean size) in ωB97M-V, 0.85 (25%) in ωB97M(2) and 0.32 (9.4%) in CCSD(T). On the 3 that burn ligands, the mean absolute error was 1.68 eV (2.7% of the mean size) in ωB97M-V, 1.68 (2.7%) in ωB97M(2) and 0.32 (2.1%) in CCSD(T) (on the 1 that gave a value). No scored case had Rh or Ir. The double hybrid ωB97M(2) can break down on Ni and Co complexes: it gives 4.0 eV for Ni(CO)4 → Ni + 4 CO, over twice CCSD(T)'s 1.9. No scored case had Co.", "enthalpy_at_25_°C_eV": {"CCSD(T)": -0.85, "ωB97M-V": -1.57, "ωB97M(2)": -0.57}}}, "doses": [{"dose": "Ni(Me-amd)2", "sum": "Ni(Me-amd)2(g) → Ni(s) + 2 Me-amd*", "steps": [{"step": "Ni(Me-amd)2(g) → Ni(Me-amd)2*", "rev-vdW-DF2": [-3.33, 0.0, 3.7, 3.7, 3.7], "r²SCAN+rVV10": [-3.45, 0.0, 3.7, 3.7, 3.7], "optB88-vdW": [-3.51, 0.0, 3.7, 3.7, 3.7], "RPBE": [-0.98, 0.0, 3.7, 3.2, 2.1]}, {"step": "Ni(Me-amd)2* → Ni(Me-amd)* + Me-amd*", "rev-vdW-DF2": [-0.01, 0.42, 8.2, 9.0, 9.5], "r²SCAN+rVV10": [0.05, 0.49, 7.5, 8.4, 9.0], "optB88-vdW": [-0.05, 0.39, 8.6, 9.3, 9.8], "RPBE": [-0.51, 0.38, 8.7, 9.4, 9.9], "bonds_at_the_saddle": "Ni–N 3.11 Å", "log10_prefactor": 12.7}, {"step": "Ni(Me-amd)* → Ni* + Me-amd*", "rev-vdW-DF2": [0.23, 0.43, 7.6, 8.4, 9.0], "r²SCAN+rVV10": [0.32, 0.49, 7.1, 8.0, 8.6], "optB88-vdW": [0.21, 0.44, 7.5, 8.4, 8.9], "RPBE": [0.38, 0.78, 3.9, 5.4, 6.4], "bonds_at_the_saddle": "Ni–N 3.21 Å", "log10_prefactor": 12.2}, {"step": "Ni* → Ni(s)", "reaction_energy_eV": {"rev-vdW-DF2": -0.96, "r²SCAN+rVV10": -1.2, "optB88-vdW": -0.92, "RPBE": -0.87}}]}, {"dose": "H2", "sum": "2 Me-amd* + H2(g) → 2 HMe-amd(g)", "steps": [{"step": "H2(g) → H2*", "rev-vdW-DF2": [-0.04, 0.0, 5.8, 5.7, 5.7], "r²SCAN+rVV10": [-0.04, 0.0, 5.8, 5.7, 5.7], "optB88-vdW": [-0.05, 0.0, 5.8, 5.7, 5.7], "RPBE": [0.01, 0.01, 5.8, 5.7, 5.7]}, {"step": "H2* → 2 H*", "note": "Its top is the highest of several saddles.", "rev-vdW-DF2": [-0.57, 0.21, 8.8, 9.0, 9.2], "r²SCAN+rVV10": [-0.86, 0.01, 10.9, 10.8, 10.7], "optB88-vdW": [-0.44, 0.33, 7.5, 8.0, 8.3], "RPBE": [-0.36, 0.38, 6.9, 7.5, 7.9], "bonds_at_the_saddle": "H–H 1.26 Å", "log10_prefactor": 10.9}, {"step": "Me-amd* + H* → HMe-amd*", "times": "2", "rev-vdW-DF2": [0.33, 0.86, 3.9, 5.4, 6.5], "r²SCAN+rVV10": [0.32, 0.95, 2.9, 4.6, 5.8], "optB88-vdW": [0.39, 0.91, 3.3, 5.0, 6.2], "RPBE": [0.73, 0.89, 2.0, 3.7, 4.9], "bonds_at_the_saddle": "N–H 1.37 Å", "log10_prefactor": 13.0}, {"step": "HMe-amd* → HMe-amd(g)", "times": "2", "rev-vdW-DF2": [1.34, 1.34, 6.4, 8.8, 10.4], "r²SCAN+rVV10": [1.57, 1.57, 3.9, 6.7, 8.7], "optB88-vdW": [1.37, 1.37, 6.1, 8.5, 10.2], "RPBE": [-0.29, 0.0, 13.0, 13.1, 13.1], "log10_prefactor": 20.6}]}]}, "competing_reactions": {"fastest_steps_of_each_reactant_and_ligand": {"Ni(Me-amd)2*": [{"step": "Ni(Me-amd)2* → Ni(Me-amd)* + Me-amd*", "values": "as above"}, {"step": "Ni(Me-amd)2* → Ni(CH3NC(CH3)NCH2)(Me-amd)* + H*", "rev-vdW-DF2": [0.32, 1.11, 1.9, 3.7, 5.0], "r²SCAN+rVV10": [0.07, 0.97, 3.4, 4.9, 6.0], "optB88-vdW": [0.48, 1.26, 0.3, 2.3, 3.8], "RPBE": [0.88, 1.54, -2.7, -0.1, 1.7], "bonds_at_the_saddle": "C–H 1.58 Å", "log10_prefactor": 13.4}, {"step": "Ni(Me-amd)2* + H* → Ni(Me-amd)* + HMe-amd*", "note": "Its top is the highest of several saddles.", "rev-vdW-DF2": [0.32, 1.16, 0.4, 2.4, 3.9], "r²SCAN+rVV10": [0.37, 1.25, -0.6, 1.7, 3.3], "optB88-vdW": [0.34, 1.24, -0.5, 1.7, 3.3], "RPBE": [0.22, 1.4, -2.2, 0.3, 2.1], "bonds_at_the_saddle": "Ni–N 1.98 Å, N–H 1.42 Å", "log10_prefactor": 12.6}, {"step": "Ni(Me-amd)2* → Ni(Me-amd)2(g)", "rev-vdW-DF2": [3.33, 3.33, -13.2, -7.2, -3.0], "r²SCAN+rVV10": [3.45, 3.45, -14.4, -8.2, -3.8], "optB88-vdW": [3.51, 3.51, -15.0, -8.7, -4.3], "RPBE": [0.98, 0.98, 11.9, 13.1, 13.1], "log10_prefactor": 22.1}], "AlI3*": [{"step": "AlI3* → AlI2* + I*", "rev-vdW-DF2": [-0.26, 0.0, 13.0, 13.1, 13.1], "r²SCAN+rVV10": [-0.41, 0.0, 13.0, 13.1, 13.1], "optB88-vdW": [-0.18, 0.0, 12.9, 12.8, 12.7], "RPBE": [-0.27, 0.0, 13.0, 13.1, 13.0], "bonds_at_the_saddle": "Al–I 4.35 Å", "log10_prefactor": 13.1}, {"step": "AlI3* → AlI3(g)", "rev-vdW-DF2": [2.06, 2.06, -4.2, -0.6, 1.9], "r²SCAN+rVV10": [2.22, 2.22, -5.9, -2.0, 0.7], "optB88-vdW": [2.06, 2.06, -4.2, -0.6, 1.9], "RPBE": [0.83, 0.83, 8.9, 10.2, 11.1], "log10_prefactor": 17.5}], "H2*": [{"step": "H2* → H2(g)", "rev-vdW-DF2": [0.04, 0.04, 11.8, 11.7, 11.6], "r²SCAN+rVV10": [0.04, 0.04, 11.8, 11.7, 11.6], "optB88-vdW": [0.05, 0.05, 11.6, 11.6, 11.5], "RPBE": [-0.01, 0.0, 12.3, 12.1, 11.9], "log10_prefactor": 12.0}, {"step": "H2* → 2 H*", "values": "as above"}], "Me-amd*": [{"step": "Me-amd* → CH3NC(CH3)NCH2* + H*", "rev-vdW-DF2": [0.25, 1.07, 2.5, 4.3, 5.5], "r²SCAN+rVV10": [0.05, 0.94, 4.0, 5.5, 6.5], "optB88-vdW": [0.39, 1.22, 1.0, 3.0, 4.4], "RPBE": [0.58, 1.4, -0.9, 1.4, 3.1], "bonds_at_the_saddle": "C–H 1.57 Å", "log10_prefactor": 13.7}]}, "the_precursor_alone": {"about": "One dose and purge of the precursor on the clean face at 400 °C, in rev-vdW-DF2's simulation.", "gases_given_off_less_taken_up_per_nm2": {"CH3NC(CH3)NCH2(g)": 9600, "H2(g)": 7700, "Ni(Me-amd)2(g)": -6400, "HCN(g)": 3000, "CH3NCCH2(g)": 1500, "CH3CHNCH3(g)": 1500, "HMe-amd(g)": 300}, "left_on_each_nm2": {"CN*": 4.9, "Ni*": 1.7, "N*": 0.22}, "one_of_its_routes": "Ni(Me-amd)2(g) → Ni(s) + 2 CH3NC(CH3)NCH2(g) + H2(g)", "steps": [{"step": "Ni(Me-amd)2(g) → Ni(Me-amd)2*", "values": "as above"}, {"step": "Ni(Me-amd)2* → Ni(Me-amd)* + Me-amd*", "values": "as above"}, {"step": "Ni(Me-amd)* → Ni* + Me-amd*", "values": "as above"}, {"step": "Me-amd* → CH3NC(CH3)NCH2* + H*", "times": "2", "values": "as above"}, {"step": "CH3NC(CH3)NCH2* → CH3NC(CH3)NCH2(g)", "times": "2", "rev-vdW-DF2": [2.4, 2.4, -5.7, -1.4, 1.6], "r²SCAN+rVV10": [2.71, 2.71, -9.0, -4.2, -0.7], "optB88-vdW": [2.41, 2.41, -5.8, -1.5, 1.5], "RPBE": [0.96, 0.96, 9.6, 11.2, 12.4], "log10_prefactor": 19.7}, {"step": "2 H* → H2*", "note": "Its top is the highest of several saddles.", "rev-vdW-DF2": [0.57, 0.78, 5.4, 6.9, 7.9], "r²SCAN+rVV10": [0.86, 0.87, 4.4, 6.1, 7.3], "optB88-vdW": [0.44, 0.78, 5.5, 7.0, 8.0], "RPBE": [0.36, 0.74, 5.8, 7.3, 8.3], "bonds_at_the_saddle": "H–H 1.26 Å", "log10_prefactor": 13.8}, {"step": "H2* → H2(g)", "values": "as above"}, {"step": "Ni* → Ni(s)", "values": "as above"}]}, "by_thermodynamics": {"about": "Each reactant's most favourable overall reaction by itself or with the film, whatever its rate, among the calculated solids and this network's gases, by rev-vdW-DF2's free energy at 300 °C.", "Ni(Me-amd)2": {"reaction": "23/2 NiAl(s) + Ni(Me-amd)2(g) → 5/2 Ni5Al3(s) + 4 AlN(s) + 7/2 C(s) + 9/2 CH4(g)", "electronic energy, and free energy at 200, 300 and 400 °C with each gas at 1 bar, in eV": {"rev-vdW-DF2": [-12.3, -13.9, -14.15, -14.4], "r²SCAN+rVV10": [-12.71, -14.31, -14.57, -14.81], "optB88-vdW": [-13.36, -14.96, -15.22, -15.46], "RPBE": [-10.34, -11.93, -12.19, -12.44]}, "agreement": "The functionals agree on the sign at 300 °C, where they differ by up to 3.03 eV, or 22% of its mean size."}, "AlI3": "none", "H2": "none"}, "decomposition_in_the_gas": {"method": "Single points in Gaussian bases in our DFT code, on PBE0-D3(BJ) structures, for the single steps that a search with the learned potential OrbMol-v2 found likeliest. Saddles have transition-state theory's rates, and bonds that break without one a ceiling, from rejoining at every collision. The rates are for 10 Pa of the vapour in 100 Pa of N2, and are forward ones alone, so less is lost where the products rejoin. Surfaces, chains and routes of several steps aren't counted, and can be far faster. Against 5 measured rates of silanes' and aluminium alkyls' eliminations at high pressure, the rates were off by a mean factor of 18.1 in ωB97M-V, 19.8 in PBE0-D3(BJ) and 86.0 in r²SCAN-D4. As free-energy barriers, in ωB97M-V, 8 differences between them of over 0.2 eV (0.68 on average) were 29% off, and 100% had the right sign. So ωB97M-V missed our pass mark (tenfold, with differences under 50% off and 85% right in sign). No transition metal's rate was checked, nor the slowing at low pressure. These rates aren't in the simulation.", "Ni(Me-amd)2": {"fastest_at_400_°C": "Ni(Me-amd)2 → NiH(Me-amd) + CH3NC(CH3)NCH2", "doubts": ["Some of these results are doubtful; see the notes after them."], "log10 of a ceiling on the calculated channels' forward rate per second at 200, 300 and 400 °C": {"ωB97M-V": [-7.4, -2.3, 1.3], "PBE0-D3(BJ)": [-8.8, -3.4, 0.4], "r²SCAN-D4": [-7.5, -3.5, -0.3], "ωB97M(2)": [-10.5, -4.7, -1.8], "CCSD(T)": [-9.3, -5.1, -1.8]}, "notes_on_the_results": {"doubts": ["The fastest channel, Ni(Me-amd)2 → NiH(Me-amd) + CH3NC(CH3)NCH2, needs a change of spin, so its real rate may be lower by many powers of ten.", "ωB97M-V's energy of Ni(Me-amd)2 → NiH(Me-amd) + CH3NC(CH3)NCH2 is 43 kJ/mol below CCSD(T)'s 326 (both electronic), so the main value is unsure.", "The energy of Ni(Me-amd)2 → NiH(Me-amd) + CH3NC(CH3)NCH2 by ωB97M(2) lies 43 kJ/mol outside the other functionals' 283 to 305 (all electronic). Either side may be wrong."]}}, "AlI3": {"fastest_at_400_°C": "AlI3 → AlI2 + I", "log10 of a ceiling on the calculated channels' forward rate per second at 200, 300 and 400 °C": {"ωB97M-V": [-21.0, -15.3, -11.3], "PBE0-D3(BJ)": [-20.9, -15.2, -11.2], "r²SCAN-D4": [-20.4, -14.8, -10.9], "ωB97M(2)": [-22.0, -16.1, -12.0], "CCSD(T)": [-21.9, -16.1, -12.0]}, "notes_on_the_results": {"doubts": ["The splitting of Al2I6 isn't counted as decomposition. In ωB97M-V, 14.1% of the formula units in 10 Pa are single AlI3 at 100 °C, and 100% at 400 °C. The total lacks their reactions with each other, and the oligomers' own channels."]}}, "H2": {"fastest_at_400_°C": "H2 → 2 H", "log10 of a ceiling on the calculated channels' forward rate per second at 200, 300 and 400 °C": {"ωB97M-V": [-39.8, -31.6, -25.8], "PBE0-D3(BJ)": [-38.0, -30.1, -24.5], "r²SCAN-D4": [-39.4, -31.3, -25.6], "ωB97M(2)": [-39.8, -31.6, -25.8], "CCSD(T)": [-40.2, -31.9, -26.1]}}}}, "simulated_growth": {"about": "Simulated every 25 °C. Growth is the metal's atoms a nm² in the last cycle, and counts from 0.15. It's unlimited, as in chemical vapour deposition, if it's over 30 or if a dose of the precursor by itself still deposits over a quarter as much after 200 to 1,900 s of it, on the shared steps, which lack any traps or routes that this cycle's add. That deposit may then still be changing, by tenfold or more. What one reactant deposits otherwise is named at about that share, and etching is a net loss of the metal. Such rates assume an endless supply of gas. Self-limited growth needn't be saturated, since the cycle may clear the residues that stop a reactant by itself. A window is where growth is self-limited, the metal's share of the deposit is within 9 at.% of the film's, the precursor doesn't go on depositing with its residues, and no foreign solid is named. One is named only if it's favoured at the end of every dose (in unlimited growth, of the precursor's), among the elements and the incomplete set of compounds, nearly all binary, that were calculated. The face also has to hold over one atom a nm² of each of its foreign elements, even if only in whole ligands, so a solid may be favoured within a window too. Of several, the one that gains most for each of its atoms is named, though another may be more stable. All four functionals put every checked deposition from a halide, a carbonyl or RuO4 too far uphill, by about half of its enthalpy's mean size, so a lack of growth, or etching, may be false even where they agree.", "doubt": "Any metal from the precursor by itself grows at this compound face's rates, though it would soon cover the face, so such growth may be false. As the precursor lands, a ligand already lets go of much of its hold on the metal, so its binding includes that, and its first barriers aren't those of the whole molecule. Whether a search finds such a form is partly chance, and can make similar precursors' binding differ by over 2 eV. The precursor's carbon has no sink in the model's main runs, so any that stays shuts the face, and limits the growth by assumption. A lack of deposition by the precursor alone, or a window's upper end, is therefore no sign that it's stable. In the other limit, if its carbon can also become graphite with no barrier, which may be too easy, the precursor alone first goes on depositing at 75 °C in rev-vdW-DF2. Only bare C atoms and chains become graphite, so any other fragments can jam the face, and delay that by over 100 K.", "rev-vdW-DF2": {"outcomes": {"50 to 100 °C": "unlimited growth, off the film's composition, with solid C favoured", "125 to 150 °C": "unlimited growth, off the film's composition, with solid AlN favoured", "175 to 650 °C": "unlimited growth, off the film's composition, with solid C favoured"}, "°C": [100, 150, 200, 250, 300, 350, 400], "Ni in a cycle": [0.56, 3.5, 260, 3600, 8200, 7600, 6400], "Al in a cycle": [0, 0.0053, 0.049, 0.66, 5.4, 32, 160], "Ni from the precursor alone, with no sink for its carbon": [0.73, 17, 800, 3800, 6700, 6100, 5500], "Ni from the precursor alone, if its residues can form solids, and its carbon graphite, with no barrier": [0.73, 17, 800, 3800, 6200, 3600, 3200], "still_changing_in_the_last_cycle": "100 and 175 to 200 °C", "C left in broken ligands by its first dose": [5.2, 4.1, 4.9, 5.3, 5.4, 5.1, 4.9]}, "r²SCAN+rVV10": {"outcomes": {"50 °C": "no growth of NiAl, with solid AlN favoured", "75 °C": "no growth of NiAl, with solid C favoured", "100 °C": "self-limited growth, off the film's composition, with solid C favoured", "125 to 200 °C": "no growth of NiAl, with solid AlN favoured", "225 to 300 °C": "self-limited growth, off the film's composition, with solid AlN favoured", "325 °C": "self-limited growth, off the film's composition", "350 to 650 °C": "unlimited growth, off the film's composition, with solid C favoured"}, "°C": [100, 150, 200, 250, 300, 350, 400], "Ni in a cycle": [0.28, 0.032, 0.11, 1.2, 3.1, 4.4, 12], "Al in a cycle": [0, 0, 0, 0.026, 0.29, 1.6, 4.4], "Ni from the precursor alone, with no sink for its carbon": [0, 0, 0, 0.013, 0.14, 1.3, 9.9], "Ni from the precursor alone, if its residues can form solids, and its carbon graphite, with no barrier": [0, 0, 0, 0.013, 0.14, 1.3, 9.8], "still_changing_in_the_last_cycle": "125 °C", "earlier_cycles_that_did_grow_where_the_last_doesn't,_if_ten_or_more": {"125 °C": 34}, "C left in broken ligands by its first dose": [6.7, 6.8, 6.8, 6.7, 6.6, 6.5, 6.6], "at_75_°C_where_the_cycles_give_no_growth": {"left_on_each_nm2": {"CN*": 6.6, "I*": 6.4, "H*": 0.16}, "most_limiting_step": "CN* + H* → CNH*, in the dose and purge of H2. Its barrier on the bare face is 1.14 eV. Made ten times faster both ways, it raises the growth a few cycles later from 0.058 to 0.23, the most of 15 tried that pile up no residue. Over the last 20 of 200 more cycles the mean growth is 0.19 with that haste, and 0.058 without."}}, "optB88-vdW": {"outcomes": {"50 to 75 °C": "self-limited growth, off the film's composition, with solid C favoured", "100 to 650 °C": "unlimited growth, off the film's composition, with solid C favoured"}, "°C": [100, 150, 200, 250, 300, 350, 400], "Ni in a cycle": [0.46, 1.3, 32, 590, 5000, 22000, 52000], "Al in a cycle": [0, 0.0052, 0.038, 0.5, 3.4, 19, 98], "Ni from the precursor alone, with no sink for its carbon": [0.13, 0.77, 18, 690, 4900, 19000, 46000], "Ni from the precursor alone, if its residues can form solids, and its carbon graphite, with no barrier": [0.13, 0.77, 19, 690, 4700, 17000, 40000], "still_changing_in_the_last_cycle": "125 to 225 °C", "C left in broken ligands by its first dose": [0.29, 3.3, 3.5, 3.4, 2.5, 2.0, 1.4]}, "RPBE": {"outcomes": {"50 °C": "self-limited growth, off the film's composition", "75 °C": "no growth of NiAl", "100 °C": "self-limited growth, off the film's composition, with solid C favoured", "125 to 175 °C": "self-limited growth, off the film's composition", "200 to 300 °C": "unlimited growth, off the film's composition, with solid C favoured", "325 to 375 °C": "unlimited growth, off the film's composition", "400 to 475 °C": "unlimited growth", "500 °C": "no growth of NiAl", "525 °C": "etching", "550 to 650 °C": "etching; a dose converts or removes nearly all of the main solid within reach, so the amounts may depend on that assumed depth"}, "°C": [100, 150, 200, 250, 300, 350, 400], "Ni in a cycle": [0.42, 0.54, 0.69, 2.5, 6.9, 4.0, 2.0], "Al in a cycle": [0, 0, 0, 0.22, 1.8, 2.0, 1.6], "Ni from the precursor alone, with no sink for its carbon": [0, 0.015, 0.42, 2.5, 7.1, 4.0, 2.0], "Ni from the precursor alone, if its residues can form solids, and its carbon graphite, with no barrier": [0, 0.015, 0.42, 2.5, 7.1, 4.0, 2.0], "still_changing_in_the_last_cycle": "75 °C", "C left in broken ligands by its first dose": [0, 0, 0, 0, 0, 0, 0]}, "rev-vdW-DF2, if every adsorbate crowds every other": {"50 to 100 °C": "no growth of NiAl", "125 °C": "no growth of NiAl, with solid C favoured", "150 to 175 °C": "no growth of NiAl", "200 to 250 °C": "unlimited growth, off the film's composition", "275 to 650 °C": "unlimited growth, off the film's composition, with solid C favoured"}, "rev-vdW-DF2, if a metal atom can join or leave the film with one halogen, as at a kink": {"50 to 100 °C": "unlimited growth, off the film's composition, with solid C favoured", "125 to 150 °C": "unlimited growth, off the film's composition, with solid AlN favoured", "175 to 650 °C": "unlimited growth, off the film's composition, with solid C favoured"}}, "one_simulated_cycle": {"about": "Cycle 100 of rev-vdW-DF2's simulation at 50 °C, on each nm². Only the largest amounts are given.", "doses": [{"dose": "Ni(Me-amd)2", "gases_given_off_less_taken_up": {"Ni(Me-amd)2(g)": -0.45, "HMe-amd(g)": 0.26, "CH3NC(CH3)NCH2(g)": 0.096, "H2(g)": 0.038}, "left_after_its_purge": {"I*": 6.4, "CN*": 2.4, "Me-amd*": 2.0, "CH3N*": 0.23, "CH3NC(CH3)NC*": 0.12, "H*": 0.091}, "change_in_solids": {"Ni(s)": 0.45}}, {"dose": "AlI3", "gases_given_off_less_taken_up": {"H2(g)": 0.24, "HMe-amd(g)": 0.19, "CH3CHNCH3(g)": 0.026}, "left_after_its_purge": {"I*": 6.4, "CN*": 2.4, "Me-amd*": 1.6, "CH3NC(CH3)NC*": 0.32, "CH3N*": 0.23, "H*": 0.091}, "change_in_solids": {}}, {"dose": "H2", "gases_given_off_less_taken_up": {"H2(g)": -0.62, "HMe-amd(g)": 0.3, "CH2NH(g)": 0.033, "CH3CHNCH3(g)": 0.018, "HCN(g)": 0.0095}, "left_after_its_purge": {"I*": 6.4, "CN*": 2.4, "Me-amd*": 1.6, "CH3N*": 0.24, "H*": 0.11, "Ni*": 0.077}, "change_in_solids": {}}]}, "simulated_window_up_to_400_°C": {"rev-vdW-DF2": "none", "r²SCAN+rVV10": "none", "optB88-vdW": "none", "RPBE": "none", "agreement": "No functional has one.", "rev-vdW-DF2, if every adsorbate crowds every other": "none", "rev-vdW-DF2, if a metal atom can join or leave the film with one halogen, as at a kink": "none", "self-limited growth, without the window's other conditions": {"rev-vdW-DF2": "none", "r²SCAN+rVV10": "100 and 225 to 325 °C", "optB88-vdW": "50 to 75 °C", "RPBE": "50 and 100 to 175 °C"}}}